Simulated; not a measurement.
{"formula": "Ag2HfF6", "space_group": "P-62m", "property": "second-order optical susceptibility", "method": {"name": "r²SCAN perturbation theory to third order, for the electrons at low frequency with the ions held", "program": "The DFT code, with our own scripts for the figures over directions", "known_error": "In our tests on 17 crystals with gaps over 1.5 eV in r²SCAN, a main entry was typically 15% from the one measured with infrared light and at worst 3 times it, in NaNO₂, and small entries were far rougher."}, "notes": ["The response has local fields but no excitons, and keeps r²SCAN's own gap, which is about 3.0 eV on its k-mesh, though a mesh can miss the band edges.", "d is half of χ⁽²⁾, in Voigt's notation with x along a and z along c. Symmetry, and Kleinman's at low frequency, gives the entries that aren't listed, and all change sign in the inverted crystal.", "A powder's d is Kurtz and Perry's root mean square over orientations, which ignores phase matching. The largest d is a size, without its sign.", "Miller's ratio is the powder's d over the cube of the mean linear susceptibility.", "The values leave out spin–orbit coupling.", "The remaining notes are on the crystal's structure and ground state.", "r²SCAN puts Cu's and Ag's filled d levels too high, so such a compound's gap is typically 1 to 2 eV too narrow, and can close.", "With spin–orbit coupling a gap in r²SCAN is usually too narrow, so it needn't be nearer the real one than the gap without."], "caution": "The crystal's structure or ground state is in some doubt; see the notes after the results.", "structure": {"cell": {"a": 6.143, "c": 3.411}, "sites": [["Ag", "2c", "1/3", "2/3", 0], ["Hf", "1b", 0, 0, 0.5], ["F", "3f", 0.2279, 0, 0], ["F", "3g", 0.664, 0, 0.5]], "relaxed_in": "r²SCAN", "starting_structure": "a calculated one, made by putting other elements into a structure from the Materials Project or the Crystallography Open Database and relaxing it with the learned potential PET-OMat"}, "values": {"powder_d_pm_per_V": 0.95, "largest_d_with_pump_and_harmonic_polarised_alike_pm_per_V": 1.38, "light_polarised_for_that_d": "along a", "d_pm_per_V": {"d11": -1.38}, "refractive_indices_for_light_polarised": {"across c": 1.727, "along c": 1.737}, "miller_ratio_pm_per_V": 0.12}, "ground_state": {"method": "r²SCAN", "program": "dft", "energy_above_hull_meV_per_atom": 15, "magnetic_order": "none"}, "notes_on_the_results": {"notes": ["The remaining notes are on the crystal's structure and ground state.", "The crystal lies 15 meV per atom above another structure of this formula, one built by analogy with a form of K₂HfF₆, in space group C2/c."]}, "run_times": {"this_property": ["r²SCAN DFPT Raman tensors and χ⁽²⁾ with their ground state (9 atoms, 45 k-points, 112-point k-mesh for the density and further k-points of its own for the field's response): 26 s on 16 vCPUs (AMD EPYC)."]}}